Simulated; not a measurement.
{"formula": "KNiCoF6", "space_group": "C2", "property": "electric field gradients and quadrupole couplings", "method": {"name": "r²SCAN+U (U = 2.4 eV on Ni and 2.3 eV on Co)", "program": "our DFT code", "known_error": "In our tests on 74 crystals, none a known magnet or with a U, 83 quadrupole couplings lay typically 10% from the measured ones, but small ones can be far off, and in four salts with nearly degenerate d orbitals Fe's Mössbauer splittings were mostly 1.6 to 3 times too large."}, "notes": ["The gradients are for atoms at rest. Vzz is the tensor's principal value of largest size. A coupling is the size of eQVzz/h, for the isotope's tabulated quadrupole moment Q (Stone, IAEA, INDC(NDS)-0833, 2021). A site's number counts its element's sites in the structure's order.", "The gradient at Ni is less sure than the known error says. In our repeats of gradients over 0.3 × 10²¹ V/m² that passed our other checks, our DFT code's and VASP's sizes differed by over a quarter at 17 of 48 sites of Ni and 12 of 44 of Ir, against 4% of all others.", "The gradients are those of the magnetic state, whose order, uneven filling of the orbitals or slight distortion can give a site a gradient or an asymmetry that the structure's symmetry forbids. Where it makes a site's atoms differ, the largest is given. An NQR line leaves out the hyperfine field of that order, which would split it.", "The remaining notes are on the crystal's structure and ground state.", "The crystal's structure is within 0.1 Å of space group P312.", "In our tests on five chlorides and bromides, the gap in r²SCAN with a U was up to 1.5 eV too narrow. We have tested no fluoride, whose gap may be several eV too narrow.", "r²SCAN+U can choose the wrong magnetic order, or give one to a crystal that really has none.", "With a U, an order of the d orbitals can distort a crystal far more than it really does."], "caution": "Some of these results are doubtful; see the notes after them.", "structure": {"cell": {"a": 5.233, "b": 9.112, "c": 5.692, "beta": 90.12}, "sites": [["K", "2a", 0, 0, 0], ["Ni", "2b", 0, 0.6688, 0.5], ["Co", "2b", 0, 0.3337, 0.5], ["F", "4c", 0.1258, 0.4942, 0.6842], ["F", "4c", 0.1751, 0.1899, 0.6854], ["F", "4c", 0.1942, 0.8143, 0.6915]], "relaxed_in": "r²SCAN+U (U = 2.4 eV on Ni and 2.3 eV on Co)", "starting_structure": "a guess, made by putting other elements into another crystal's structure, and relaxing or resizing it with learned potentials"}, "values": {"sites": {"K": {"Vzz_1e21_V_per_m2": -1.71, "asymmetry": 0.17, "isotope": "39K", "quadrupole_coupling_size_MHz": 2.49, "highest_NQR_line_MHz": 1.25}, "Ni": {"Vzz_1e21_V_per_m2": 0.8, "asymmetry": 0.35, "isotope": "61Ni", "quadrupole_coupling_size_MHz": 3.12, "highest_NQR_line_MHz": 1.59}, "Co": {"Vzz_1e21_V_per_m2": 22.3, "asymmetry": 0.38, "Vzz_axis": "along b", "isotope": "59Co", "quadrupole_coupling_size_MHz": 226, "highest_NQR_line_MHz": 47.7}, "F1": {"Vzz_1e21_V_per_m2": -7.13, "asymmetry": 0.97}, "F2": {"Vzz_1e21_V_per_m2": 6.35, "asymmetry": 0.89}, "F3": {"Vzz_1e21_V_per_m2": -6.84, "asymmetry": 0.8}}}, "ground_state": {"method": "r²SCAN+U", "program": "our DFT code", "energy_above_hull_meV_per_atom": 34, "magnetic_order": "antiferromagnetic"}, "notes_on_the_results": {"notes": ["By Löwdin's projections, Co's d orbitals hold 6.71 electrons, and dxy + dx²−y² − (dxz + dyz)/2 − dz² is +0.76, with z along the axis of Vzz. These counts move charge from anions to cations, so they compare only between sites with like neighbours, and to about 0.03 electron. A positive imbalance makes Vzz more positive, but uneven p orbitals, which aren't counted, often outweigh it.", "Where the asymmetry is near 1, Vzz's sign and axis say little.", "The remaining notes are on the crystal's structure and ground state.", "The crystal's relaxation began in space group P312 with 9 atoms in the primitive cell, and didn't keep that symmetry.", "The electrons with a U may settle in several states, and this is the lowest that a search found in this cell."]}, "run_times": {"this_property": ["Our DFT code, r²SCAN+U single point with electric field gradients (18 atoms, 144 k-points, spin-polarised): 2.4 min on 16 vCPUs (Intel Xeon).", "Our DFT code, r²SCAN+U single point (18 atoms, 144 k-points, spin-polarised): 2.4 min on 16 vCPUs (Intel Xeon).", "Together these used 76 vCPU-minutes."]}}